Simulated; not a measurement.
{"formula": "Li3FeCuH6", "space_group": "R-3m", "property": "refractive index and optical absorption", "method": {"name": "r²SCAN by independent particles, moved to HSE06's gap, without excitons, local fields, phonons or spin–orbit coupling", "program": "dft"}, "notes": ["The onsets share the error of HSE06's gap. In our tests on eight compounds of Cr, Fe, Co or Ni without moments, HSE06's gap was always wider than the measured one, by 0.5 to 2.3 eV, about as much as it lay above plain r²SCAN's.", "Coordinates of k are in the reciprocal axes of the conventional cell.", "The remaining notes are on the crystal's structure and ground state.", "The gap in r²SCAN is typically 20 to 30% too narrow, by our tests.", "r²SCAN puts the magnetic metals Cr, Fe and Co too low in energy beside many of their compounds, so this crystal's energy above the hull may be too high."], "caution": "Some of these results are doubtful; see the notes after them.", "structure": {"cell": {"a": 8.201, "c": 4.787}, "sites": [["Li", "9d", 0.5, 0, 0.5], ["Fe", "3a", 0, 0, 0], ["Cu", "3b", 0, 0, 0.5], ["H", "18h", 0.0908, 0.9092, 0.1966]], "relaxed_in": "r²SCAN", "starting_structure": "a calculated one, made by putting other elements into a structure from the Materials Project or the Crystallography Open Database and relaxing it with the learned potential PET-OMat"}, "values": {"refractive_index_at_long_wavelengths": 2.07, "electronic_permittivity": 4.28, "refractive_index_at_589_nm": 2.17, "refractive_index_at_589_nm_by_polarisation": {"across c": 2.07, "along c": 2.35}, "birefringence_at_long_wavelengths": 0.231, "birefringence_at_589_nm": 0.285, "abbe_number": 14, "onset_of_direct_absorption_at_1_per_μm_eV": 3.53, "onset_above_band_gap_eV": 0.24, "onset_of_direct_absorption_at_10_per_μm_eV": 3.55, "direct_absorption_at_589_nm_per_μm": 0, "efficiency_of_an_ideal_solar_cell_0.5_μm_thick_by_direct_absorption_percent": 1.1}, "ground_state": {"method": "r²SCAN", "program": "dft", "energy_above_hull_meV_per_atom": 48, "magnetic_order": "none"}, "notes_on_the_results": {"notes": ["The shift to HSE06's gap, of 1.58 eV, is probably set by d or f levels. It would then be false for the other transitions, and this spectrum far from the real one.", "Every transition is moved up by 1.58 eV, which makes the least direct gap 3.53 eV, as in HSE06. The band gap in HSE06 is 3.29 eV, and without phonons nothing is absorbed between the two.", "The transition across r²SCAN's least direct gap, at a point near k = (0, 0.79, 0.35), is weak: its Kane energy 2|p|²/m is 0.54 eV, as a mean over polarisations (0.36 across c and 0.89 along c). That is summed over the 2 transitions within about 0.03 eV of the lowest. No transition at that point up to 3.0 eV higher has a mean Kane energy of 1 eV. But absorption is strong just above that gap, so the transition across the least direct gap doesn't describe the edge.", "Up to 11 eV, the mean ε₂, smoothed by 0.1 eV, has 5 peaks, of which the lowest in energy and the most prominent are 4.3 at 4.2 eV, 3.5 at 6.7 eV, 5.7 at 7.6 eV and 4.5 at 10.1 eV.", "If this gap lies between the filled and the empty d levels of Fe, HSE06 may overstate it, since in pyrite it sets such levels over 1 eV farther apart than GW does (Zhang and Jiang, 2021, Front. Chem. 9, 747972). The onsets would then be too high, and the index too low."], "on_the_method": {"known_error": "In our test on pyrite, in which so large a shift was set by d levels, this method put the edge of absorption over 1 eV too high."}}, "run_times": {"this_property": ["HSE06 single point with band energies (11 atoms, 5×5×5 k-mesh, bands at 3 k-points): 15 s on 16 vCPUs (Intel Xeon).", "r²SCAN single point with independent-particle optics (11 atoms, 6×6×6 k-mesh, 55 bands, k·p interpolation between the k-points): 22 s on 4 vCPUs (Intel Xeon).", "r²SCAN single point with independent-particle optics (11 atoms, 6×6×6 k-mesh, 1 k-point for the optics, 20 empty bands): 6 s on 4 vCPUs (AMD EPYC).", "Together these used 5.9 vCPU-minutes."]}}